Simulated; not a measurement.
{"formula": "CdIn2NpCl8", "space_group": "P2/m", "property": "magnetic ground state among collinear orders", "method": {"name": "r²SCAN+rVV10", "program": "dft", "known_error": "On compounds of Ce, Yb and the actinides in our tests, it told rightly whether a magnet has a net moment or is an antiferromagnet in 29 of 41, and gave moments to 30 of 43 that have no magnetic order."}, "notes": ["The moments are spins alone, and a site's is that within a sphere whose radius is about 0.4 of its atom's shortest bond.", "The values with spin–orbit coupling rest on a further run, with no atom moved and the spins started along c. All the others leave it out. A small change in an actinide's spin doesn't show that the coupling matters little.", "A partly filled 5f shell has several states in r²SCAN, and a calculation can end in one that is up to 0.1 eV per atom above the lowest, with another gap and another ranking of the magnetic orders.", "The moments on neptunium are the spins alone, without the orbital moment, which opposes the spin and is usually as large or larger. The real moments on neptunium, and their order, may be quite different, or they may vanish.", "r²SCAN puts the filled 5f levels of neptunium too high and the empty ones too low, so the real gap may be much wider than r²SCAN's, as it was by 1.5 to 2 eV in our tests of three dioxides."], "caution": "Some of these results are doubtful; see the notes after them.", "values": {"magnetic_order": "antiferromagnetic", "kind_of_order_is_decided_in_this_method": false, "net_moment_μB_per_formula_unit": 0.0, "site_moments_μB": {"Np": [2.9, -2.9]}, "with_spin_orbit": {"sizes_of_spin_moments_μB": {"Np": 2.75}}, "without_it_on_the_same_k_points": {"sizes_of_spin_moments_μB": {"Np": 2.9}}, "list_of_orders": [{"order": "the ground state's order (spins opposed in all of the Np–Np pairs at 6.21 Å, none at 7.24 Å and all at 8.10 Å)", "energy_meV_per_magnetic_atom": -0.7}, {"order": "spins opposed in all of the Np–Np pairs at 6.21 Å, none at 7.24 Å and none at 8.10 Å", "energy_meV_per_magnetic_atom": -0.7}, {"order": "spins opposed in none of the Np–Np pairs at 6.21 Å, all at 7.24 Å and all at 8.10 Å", "energy_meV_per_magnetic_atom": -0.6}, {"order": "spins opposed in none of the Np–Np pairs at 6.21 Å, all at 7.24 Å and half at 8.10 Å", "energy_meV_per_magnetic_atom": -0.6}, {"order": "parallel spins", "energy_meV_per_magnetic_atom": 0}]}, "structure": {"cell": {"a": 6.209, "b": 8.097, "c": 7.237, "beta": 90.59}, "sites": [["Cd", "1a", 0, 0, 0], ["In", "2l", 0.5, 0.2329, 0.5], ["Np", "1b", 0, 0.5, 0], ["Cl", "2m", 0.1997, 0, 0.2945], ["Cl", "2n", 0.2104, 0.5, 0.3112], ["Cl", "4o", 0.2495, 0.263, 0.8738]], "relaxed_in": "r²SCAN+rVV10", "starting_structure": "a calculated one from the Alexandria database"}, "ground_state": {"method": "r²SCAN+rVV10", "program": "dft", "energy_above_hull_meV_per_atom": 145}, "notes_on_the_results": {"notes": ["By their coarse meshes of k-points, the list's energies can be several meV off.", "The lowest orders that were compared lie within 1 meV per magnetic atom of each other, so in this method the crystal would order only below about 10 K, if at all, unless other pairs of spins couple more strongly.", "The magnetic order is undecided, since the lowest states are too close to rank with confidence. One of them has a net moment of 3.0 μB per formula unit, and the values are for another. Spins are opposed in all of the Np–Np pairs at 6.21 Å and in none at 7.24 Å. The spins form alternating (110) layers, 4.9 Å apart. With its spins parallel, the net moment is 3.00 μB per formula unit, which counts the spin outside the spheres too.", "This is the lowest state found from 14 collinear starts. The list's distances and energies, per Np, are from rougher runs with fewer k-points, on the structure relaxed from parallel spins. With the full k-points, and relaxed only where that promised a gain, this state lies 0.7 meV per Np below parallel spins. Relaxing this order promised next to no gain, so its structure is the one to which the parallel start relaxed. The gap depends on the order: in r²SCAN+rVV10 and on the same k-points, another state, with a net moment of 3.0 μB per formula unit, has a gap that is 0.08 eV narrower. The list leaves out further states, from −0.6 up."]}}